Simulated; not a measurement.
{"formula": "C17H8Br2F4O2", "space_group": "P-1", "property": "band gap", "method": {"name": "HSE06, without phonons or spin–orbit coupling, but for the values that name the coupling", "program": "dft", "known_error": ""}, "notes": ["Coordinates of k are in the reciprocal axes of the conventional cell."], "structure": {"cell": {"a": 3.803, "b": 13.096, "c": 15.131, "alpha": 93.27, "beta": 97.17, "gamma": 93.41}, "sites": [["C", "2i", 0.011, 0.2411, 0.4176], ["C", "2i", 0.0193, 0.7317, 0.6705], ["C", "2i", 0.0873, 0.72, 0.4234], ["C", "2i", 0.0619, 0.1817, 0.601], ["C", "2i", 0.0677, 0.1568, 0.6955], ["C", "2i", 0.103, 0.6929, 0.517], ["C", "2i", 0.1654, 0.1446, 0.444], ["C", "2i", 0.1559, 0.6391, 0.693], ["C", "2i", 0.182, 0.1207, 0.538], ["C", "2i", 0.2373, 0.6002, 0.5402], ["C", "2i", 0.2618, 0.5726, 0.6277], ["C", "2i", 0.3405, 0.9298, 0.0499], ["C", "2i", 0.3515, 0.4362, 0.0569], ["C", "2i", 0.3776, 0.9039, 0.9615], ["C", "2i", 0.4267, 0.5394, 0.0836], ["C", "2i", 0.4223, 0.3973, 0.9742], ["C", "2i", 0.4612, 0.0262, 0.0891], ["H", "2i", 0.0665, 0.2172, 0.279], ["H", "2i", 0.2004, 0.844, 0.2855], ["H", "2i", 0.1724, 0.0825, 0.7066], ["H", "2i", 0.1771, 0.6183, 0.7617], ["H", "2i", 0.224, 0.2163, 0.74], ["H", "2i", 0.299, 0.0495, 0.5548], ["H", "2i", 0.3187, 0.5512, 0.4876], ["H", "2i", 0.3652, 0.5, 0.6453], ["O", "2i", 0.1983, 0.6637, 0.367], ["O", "2i", 0.2804, 0.0852, 0.3902], ["Br", "2i", 0.323, 0.5926, 0.194], ["Br", "2i", 0.3964, 0.0611, 0.2073], ["F", "2i", 0.182, 0.8616, 0.0965], ["F", "2i", 0.2052, 0.3729, 0.1101], ["F", "2i", 0.2517, 0.8118, 0.9256], ["F", "2i", 0.3371, 0.2989, 0.9505]], "relaxed_in": "r²SCAN+rVV10", "starting_structure": "a measured one from the Crystallography Open Database"}, "values": {"band_gap_eV": 2.48, "gap_type": "direct", "valence_top_at": "zone-boundary point k = (0, 0, 0.5)", "conduction_bottom_at": "zone-boundary point k = (0, 0, 0.5)", "least_direct_gap_eV": 2.48, "band_gap_with_spin_orbit_eV": 2.47}, "ground_state": {"method": "r²SCAN+rVV10", "program": "dft", "energy_above_hull_meV_per_atom": 319, "band_gap_eV": 1.64, "magnetic_order": "none"}, "notes_on_the_results": {"notes": ["The gap with spin–orbit coupling is HSE06's, less the 0.01 eV that the coupling takes from the gap in r²SCAN on this structure."]}, "run_times": {"this_property": ["HSE06 single point with band energies (66 atoms, 12 k-points, bands at 5 k-points): 70 s on 32 vCPUs (Intel Xeon).", "r²SCAN single point, 2 runs (66 atoms): 15 s (16 k-points) and 38 s (56 k-points) on 16 vCPUs (Intel Xeon).", "r²SCAN single point with band energies, 2 runs (66 atoms, 16 k-points): 25 s (bands at 7 k-points) and 30 s (bands at 60 k-points) on 16 vCPUs (Intel Xeon).", "r²SCAN+SOC single point with band energies (66 atoms, 16 k-points, with a search for the band edges over many further k-points): 66 s on 16 vCPUs (Intel Xeon).", "Together these used 84 vCPU-minutes.", "Of these, the runs added for a study of the band edges with spin–orbit coupling (methods run: r²SCAN, r²SCAN+SOC) used 46 vCPU-minutes.", "A calculation may also rest on runs that weren't added for it."]}}